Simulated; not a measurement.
{"formula": "La2Pt5Si", "space_group": "Imm2", "property": "optical response and colour of a metal", "method": {"name": "r²SCAN", "program": "dft", "known_error": "In our tests on 21 metals, its reflectance near 633 nm missed the measured one by 4 percentage points in the median, but by 19 to 28 in copper, TiN and AuAl₂, and in an earlier test by 38 in VN."}, "notes": ["The spectrum is that of independent particles, without local fields or spin–orbit coupling. The free electrons' damping isn't calculated, but taken as 0.1 eV. The transitions between bands are smeared by 0.1 eV, and their lifetimes, which would smooth peaks and dips, are left out.", "A reflectance is a flat surface's at normal incidence, and the colour is that of its mirror reflection in daylight. They and ε are means over polarisations. The film is free-standing and has that mean ε, and the sunlight is AM1.5G. The sphere is far smaller than the wavelength, and a value for a range is a mean over photon energy.", "r²SCAN misplaces the f levels of La, so the transitions from or to them are unreliable.", "The lowest plasmon is taken as the first energy at which ε₁ rises through zero with an ε₂ under 2, or under 5 if that zero is sharp. The strongest peak of energy loss can lie far higher. Over 8 eV ε₁ often grazes zero, so the plasmon can be many eV wide, and another zero could have counted. Its energy hasn't been tested against measurement."], "values": {"unscreened_plasma_energy_of_free_electrons_eV": 4.06, "least_unscreened_plasma_energy_over_polarisations_eV": 2.24, "polarisation_of_plasmon_and_onset": "along a", "lowest_plasmon_eV": 11.5, "interband_onset_eV": null, "reflectance_percent": {"450 nm": 48, "550 nm": 52, "633 nm": 59, "650 nm": 60}, "permittivity_at_633_nm": {"ε1": -4.9, "ε2": 18}, "interband_ε2": {"0.5 eV": 31, "0.75 eV": 35, "1 eV": 35, "1.25 eV": 36, "1.5 eV": 26, "2 eV": 17, "3 eV": 12, "5 eV": 8.4}, "plasmonic_quality_−ε1/ε2_at_633_nm": 0.26, "colour_CIELAB": {"L*": 78, "a*": 2, "b*": 5, "C*": 5}, "sunlight_absorbed_by_an_opaque_piece_percent": 43, "daylight_through_a_10_nm_film_percent": 28, "width_of_hyperbolic_range_eV": 0.2, "absorption_of_a_small_sphere_in_water_um2_per_um3": {"400 to 700 nm": 17, "700 to 1350 nm": 4.7}, "mean_interband_ε2_from_800_to_2500_nm": 34}, "structure": {"cell": {"a": 5.674, "b": 6.476, "c": 9.298}, "sites": [["La", "2a", 0, 0, 0], ["La", "2a", 0, 0, 0.4654], ["Pt", "2b", 0, 0.5, 0.0368], ["Pt", "8e", 0.2453, 0.2808, 0.2382], ["Si", "2b", 0, 0.5, 0.785]], "relaxed_in": "r²SCAN", "starting_structure": "a calculated one from the Alexandria database"}, "ground_state": {"method": "r²SCAN", "program": "dft", "energy_above_hull_meV_per_atom": 68, "magnetic_order": "none"}, "notes_on_the_results": {"notes": ["The free electrons' plasma energy is 4.06 eV (4.8 along a, 4.7 along b and 2.2 along c). The plasmon is given for light polarised along a, where the crystal conducts best. That polarisation's ε₁ first rises through zero at 1.12 eV, but with an ε₂ of 20 that is too damped to count as a plasmon. The lowest zero that is sharp, or has little loss, is the plasmon at 11.50 eV.", "Up to 8 eV, the mean ε₂ of the transitions between bands has a local peak of 36 at 0.9 eV. For light polarised along a, the ε₂ of the transitions between bands is already over 1 at 0.3 eV, the lowest energy that is looked at, so no onset is given. A clear window, in which it stays under 1 just above the plasmon, is looked for only where the plasmon lies under 5 eV.", "At 633 nm, by axis, ε is 2.5 + 19i along a, −10 + 19i along b and −6.9 + 18i along c. Depending on the polarisation, it reflects 50% along a, 65% along b and 61% along c, a contrast of 15 points.", "The absorption of a small sphere of it in water has no strong, clear peak between 0.5 and 5 eV, but rises to 60 μm² per μm³ by 5 eV. The sphere's plasmon needs ε₁ near −3.5 and a small ε₂.", "From 0.38 eV to 0.58 eV the crystal is hyperbolic: ε₁ is negative for one polarisation and positive for another, and in both larger in size than ε₂. The loss matters least at 0.45 eV, where ε is −72 + 55i along a, −51 + 65i along b and 29 + 22i along c. Its lower end is set by the positive ε₁, and just beyond it ε is 20 + 21i along c. Its upper end is set by the negative ε₁, and just beyond it ε is −39 + 40i along a."]}, "run_times": {"this_property": ["r²SCAN single point with independent-particle optics (8 atoms, 384 k-points, 158 bands, k·p interpolation between the k-points): 3.3 min on 4 vCPUs (AMD EPYC)."]}}